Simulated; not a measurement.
{"formula": "ZrTi4Se8", "space_group": "R-3m", "property": "Bader charges", "method": {"name": "r²SCAN, with Bader's analysis of the density", "program": "our DFT code", "known_error": "In our tests on over 100 crystals, our DFT code's and VASP's mean charges of an element differed by 0.01 e in the median, and by about 0.3 e at most, in perchlorates, where our DFT code's match a calculation with all the electrons."}, "notes": ["Sites are numbered by element in the order of the structure's list, and are given only where an element's atoms differ by 0.05 e or more.", "A Bader charge is not an oxidation state: in a salt it's usually smaller, and in an alloy it also counts how the atoms share the space.", "Our own script averages the atoms' charges, and gives any maximum of the density on a bond between two like atoms of a non-metal or metalloid to those atoms.", "Electrons between the atoms, as in an electride, count as an atom's unless the density has a maximum there.", "The remaining notes are on the crystal's structure and ground state.", "Without a U, r²SCAN can turn an insulating sulfide or selenide with moments into a metal, as r²SCAN did GaV₄S₈ in our tests, though most such metals had no gap in HSE06 either."], "caution": "The crystal's structure or ground state is in some doubt; see the notes after the results.", "structure": {"cell": {"a": 7.283, "c": 18.577}, "sites": [["Zr", "3a", 0, 0, 0], ["Ti", "3b", 0, 0, 0.5], ["Ti", "9d", 0.5, 0, 0.5], ["Se", "6c", 0, 0, 0.2452], ["Se", "18h", 0.1626, 0.8374, 0.5826]], "relaxed_in": "r²SCAN", "starting_structure": "a calculated one from the Alexandria database"}, "values": {"mean_charges_e": {"Zr": 1.94, "Ti": 1.63, "Se": -1.06}, "charges_of_unlike_sites_e": {"Se1": -0.97, "Se2": -1.08}, "mean_basin_volumes_Å3": {"Zr": 13.6, "Ti": 10.2, "Se": 28.8}}, "ground_state": {"method": "r²SCAN", "program": "our DFT code", "energy_above_hull_meV_per_atom": 33, "magnetic_order": "ferrimagnetic", "kind_of_order_is_decided_in_this_method": false}, "notes_on_the_results": {"notes": ["The remaining notes are on the crystal's structure and ground state.", "The magnetic order is undecided, since the lowest states are too close to rank with confidence. DFT often gives a metal weak moments that the real one lacks, so this one's may not be real."]}, "run_times": {"this_property": ["Our DFT code, r²SCAN single point with Bader charges (13 atoms, 400 k-points, spin-polarised): 41 s on 16 vCPUs (AMD EPYC)."]}}